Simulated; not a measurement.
{"formula": "Na3UGe2Se6", "space_group": "C2/m", "property": "electric field gradients and quadrupole couplings", "method": {"name": "r²SCAN+rVV10", "program": "dft", "known_error": "In our tests on 74 crystals, none a known magnet or with a U, 83 quadrupole couplings lay typically 10% from the measured ones, but small ones can be far off, and in four salts with nearly degenerate d orbitals Fe's Mössbauer splittings were mostly 1.6 to 3 times too large."}, "notes": ["The gradients are for atoms at rest. Vzz is the tensor's principal value of largest size. A coupling is the size of eQVzz/h, for the isotope's tabulated quadrupole moment Q (Stone, IAEA, INDC(NDS)-0833, 2021). A site's number counts its element's sites in the structure's order.", "Spin–orbit coupling is left out, which can move the gradients at and beside U. In our tests it moved some heavy elements' by next to nothing, and Bi's in Bi₂Se₃ by over half.", "The gradients are those of the magnetic state, whose order, uneven filling of the orbitals or slight distortion can give a site a gradient or an asymmetry that the structure's symmetry forbids. Where it makes a site's atoms differ, the largest is given. An NQR line leaves out the hyperfine field of that order, which would split it.", "The remaining notes are on the crystal's structure and ground state.", "A partly filled 5f shell has several states in r²SCAN, and a calculation can end in one that is up to 0.1 eV per atom above the lowest, with another gap and another ranking of the magnetic orders.", "The ground state's moments on uranium are the spins alone, without the orbital moments that spin–orbit coupling brings. The real moments on uranium, and their order, may be quite different, or they may vanish.", "r²SCAN puts the filled 5f levels of uranium too high and the empty ones too low, so the real gap may be much wider than r²SCAN's.", "r²SCAN+rVV10 can choose the wrong magnetic order, or give one to a crystal that really has none."], "values": {"sites": {"Na1": {"Vzz_1e21_V_per_m2": -0.31, "asymmetry": 0.8, "Vzz_axis": "at 42° to its shortest bond (to Se)", "isotope": "23Na", "quadrupole_coupling_size_MHz": 0.783, "highest_NQR_line_MHz": 0.431}, "Na2": {"Vzz_1e21_V_per_m2": -0.22, "asymmetry": 0.06, "Vzz_axis": "along c", "isotope": "23Na", "quadrupole_coupling_size_MHz": 0.551, "highest_NQR_line_MHz": 0.276}, "U": {"Vzz_1e21_V_per_m2": null}, "Ge": {"Vzz_1e21_V_per_m2": -1.03, "asymmetry": 0.03, "isotope": "73Ge", "quadrupole_coupling_size_MHz": 4.88, "highest_NQR_line_MHz": 0.813}, "Se1": {"Vzz_1e21_V_per_m2": -10.0, "asymmetry": 0.03}, "Se2": {"Vzz_1e21_V_per_m2": -9.33, "asymmetry": 0.07}}}, "structure": {"cell": {"a": 7.078, "b": 12.259, "c": 7.118, "beta": 109.33}, "sites": [["Na", "2a", 0, 0, 0], ["Na", "4g", 0, 0.3289, 0], ["U", "2d", 0, 0.5, 0.5], ["Ge", "4h", 0, 0.1653, 0.5], ["Se", "4i", 0.2483, 0, 0.7244], ["Se", "8j", 0.2382, 0.3368, 0.7247]], "relaxed_in": "r²SCAN+rVV10", "starting_structure": "a calculated one from the Alexandria database"}, "ground_state": {"method": "r²SCAN+rVV10", "program": "dft", "energy_above_hull_meV_per_atom": 40, "magnetic_order": "antiferromagnetic"}, "notes_on_the_results": {"notes": ["In 10²¹ V/m², Vzz comes out as +12.7 (asymmetry 0.03) at U. That isn't given as a value, since the f shell may be partly filled, and this calculation can't be relied on for which of its orbitals are filled."]}, "run_times": {"this_property": ["r²SCAN+rVV10 single point with electric field gradients (24 atoms, 96 k-points, spin-polarised): 75 s on 16 vCPUs (AMD EPYC)."]}}